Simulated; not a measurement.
{"material": "amorphous Hf₀.₆Sn₀.₄O₂ on GaN", "family": "amorphous insulators on GaN and silicon carbide", "design": {"channel": "GaN", "host": "Hf", "guest": "Sn", "share": 0.4, "nitrogen": 0}, "what": "one periodic stack of amorphous Hf₀.₆Sn₀.₄O₂ and GaN(0001), with two interfaces", "formula": "Ga120Hf21Sn14H18N120O79", "method": "Quenched from the melt with the learned potential PET-MAD, and partly relaxed in r²SCAN with the channel's inner planes held. The barriers use this stack's line-up, HSE06 edges for the channel, and dielectric-dependent PBE0 edges for the vibrating glass. The channel is two mirrored halves, whose backs are capped with hydrogen and face each other across a gap.", "check_against_measurements": {"summary": "Barriers for holes were compared with 18 photoemission values from three groups, mostly of simple oxides on GaN. A change of insulator within one group's values was 0.63 eV off, against 1.03 eV for predicting no change, but among the metal oxides alone it was hardly better than predicting no change. Barriers for electrons failed the same check (1.6 eV off, no better than no change), and oxynitrides, the interface's own dipole and the other properties are unchecked.", "properties": {"barrier for holes": {"bar": "missed, with an error in a change of 0.63 eV, where 0.5 was allowed and predicting no change gives 1.03", "least_change_taken_as_resolved": "0.65 eV"}}, "failed": {"barrier for electrons": "an error in a change of 1.63 eV, against a bar of 0.50 and 1.60 for predicting no change"}}, "known_limit": "Against 12 measured cases on GaN and SiC, ten of this method's conduction edges were within about 0.8 eV, as often high as low. MgO's was about 3 eV too low, and that of an oxide of Al and Ti 1.5 eV too high. So a change in the barrier for electrons between insulators was no better than predicting none.", "caveats": ["By our own rule, a cell is partly crystallised if its cations' strongest Bragg peak is over half a perfect crystal's. Glassy ones have 0.15 to 0.4 of it, and some lie between.", "The hybrid's gaps of these glasses can miss those of real films by about 2 eV either way. Silica's is 9.9 eV against a measured 8.9 (Afanas'ev and Stesmans, 2000), and MgO's barriers on GaN are 2.3 eV for holes and 0.1 for electrons, against a measured 1.2 and 2.8 (Supardan and colleagues, 2019)."], "against_photoemission": "This very pair wasn't compared. In the check's HfO₂ on GaN, the barrier for holes is 0.31 eV above the median of 2 series of measurements (whose values span 1.3 eV). This design may miss by another amount.", "quench_ps": 13.8, "partly_crystallised": false, "strongest_bragg_peak_of_the_cations": 0.399, "barriers_ev": {"electrons": 0.258, "holes": 1.189}, "r2scan_gap_at_one_k_point_ev": 2.259, "largest_force_left_ev_angstrom": 0.135, "structure_from_learned_potential": {"lattice_angstrom": [[9.567, 5.524, 0.0], [-9.567, 5.524, 0.0], [0.0, 0.0, 44.297]], "sites_fractional": [["Ga", 0.9968, 0.4946, 0.6339], ["Ga", 0.1658, 0.8341, 0.634], ["Ga", 0.9969, 0.9958, 0.6319], ["Ga", 0.1682, 0.333, 0.6321], ["Ga", 0.3335, 0.6687, 0.6348], ["Ga", 0.3284, 0.1616, 0.6323], ["Ga", 0.4999, 0.5024, 0.6332], ["Ga", 0.6677, 0.8314, 0.6331], ["Ga", 0.4973, 0.9958, 0.6332], ["Ga", 0.6593, 0.3284, 0.6342], ["Ga", 0.8368, 0.6612, 0.6378], ["Ga", 0.8298, 0.1625, 0.6319], ["N", 0.1641, 0.6639, 0.6202], ["N", 0.3334, 0.9988, 0.6182], ["N", 0.164, 0.1642, 0.618], ["N", 0.3341, 0.5029, 0.619], ["N", 0.5008, 0.8316, 0.6186], ["N", 0.4959, 0.3326, 0.6194], ["N", 0.6715, 0.6647, 0.6201], ["N", 0.8309, 0.9979, 0.6181], ["N", 0.6638, 0.165, 0.6192], ["N", 0.8287, 0.4932, 0.6201], ["N", 0.9968, 0.8275, 0.6193], ["N", 0.9977, 0.3296, 0.6185], ["Ga", 0.1666, 0.6664, 0.5756], ["Ga", 0.3333, 0.9996, 0.5746], ["Ga", 0.1663, 0.1664, 0.5744], ["Ga", 0.3339, 0.5011, 0.5749], ["Ga", 0.5002, 0.833, 0.5749], ["Ga", 0.4996, 0.3334, 0.575], ["Ga", 0.6684, 0.6665, 0.5756], ["Ga", 0.8329, 0.9995, 0.5744], ["Ga", 0.666, 0.1666, 0.5749], ["Ga", 0.8326, 0.4996, 0.5757], ["Ga", 0.9991, 0.8315, 0.5753], ["Ga", 0.9997, 0.3331, 0.5747], ["N", 0.0, 0.5, 0.5603], ["N", 0.1667, 0.8333, 0.5603], ["N", 0.0, 0.0, 0.5603], ["N", 0.1667, 0.3333, 0.5603], ["N", 0.3333, 0.6667, 0.5603], ["N", 0.3333, 0.1667, 0.5603], ["N", 0.5, 0.5, 0.5603], ["N", 0.6667, 0.8333, 0.5603], ["N", 0.5, 0.0, 0.5603], ["N", 0.6667, 0.3333, 0.5603], ["N", 0.8333, 0.6667, 0.5603], ["N", 0.8333, 0.1667, 0.5603], ["Ga", 0.0, 0.5, 0.5161], ["Ga", 0.1667, 0.8333, 0.5161], ["Ga", 0.0, 0.0, 0.5161], ["Ga", 0.1667, 0.3333, 0.5161], ["Ga", 0.3333, 0.6667, 0.5161], ["Ga", 0.3333, 0.1667, 0.5161], ["Ga", 0.5, 0.5, 0.5161], ["Ga", 0.6667, 0.8333, 0.5161], ["Ga", 0.5, 0.0, 0.5161], ["Ga", 0.6667, 0.3333, 0.5161], ["Ga", 0.8333, 0.6667, 0.5161], ["Ga", 0.8333, 0.1667, 0.5161], ["N", 0.1667, 0.6667, 0.5017], ["N", 0.3333, 1.0, 0.5017], ["N", 0.1667, 0.1667, 0.5017], ["N", 0.3333, 0.5, 0.5017], ["N", 0.5, 0.8333, 0.5017], ["N", 0.5, 0.3333, 0.5017], ["N", 0.6667, 0.6667, 0.5017], ["N", 0.8333, 1.0, 0.5017], ["N", 0.6667, 0.1667, 0.5017], ["N", 0.8333, 0.5, 0.5017], ["N", 0.0, 0.8333, 0.5017], ["N", 1.0, 0.3333, 0.5017], ["Ga", 0.1667, 0.6667, 0.4575], ["Ga", 0.3333, 1.0, 0.4575], ["Ga", 0.1667, 0.1667, 0.4575], ["Ga", 0.3333, 0.5, 0.4575], ["Ga", 0.5, 0.8333, 0.4575], ["Ga", 0.5, 0.3333, 0.4575], ["Ga", 0.6667, 0.6667, 0.4575], ["Ga", 0.8333, 1.0, 0.4575], ["Ga", 0.6667, 0.1667, 0.4575], ["Ga", 0.8333, 0.5, 0.4575], ["Ga", 0.0, 0.8333, 0.4575], ["Ga", 1.0, 0.3333, 0.4575], ["N", 0.0, 0.5, 0.4431], ["N", 0.1667, 0.8333, 0.4431], ["N", 0.0, 0.0, 0.4431], ["N", 0.1667, 0.3333, 0.4431], ["N", 0.3333, 0.6667, 0.4431], ["N", 0.3333, 0.1667, 0.4431], ["N", 0.5, 0.5, 0.4431], ["N", 0.6667, 0.8333, 0.4431], ["N", 0.5, 0.0, 0.4431], ["N", 0.6667, 0.3333, 0.4431], ["N", 0.8333, 0.6667, 0.4431], ["N", 0.8333, 0.1667, 0.4431], ["Ga", 0.0, 0.5, 0.3989], ["Ga", 0.1667, 0.8333, 0.3989], ["Ga", 0.0, 0.0, 0.3989], ["Ga", 0.1667, 0.3333, 0.3989], ["Ga", 0.3333, 0.6667, 0.3989], ["Ga", 0.3333, 0.1667, 0.3989], ["Ga", 0.5, 0.5, 0.3989], ["Ga", 0.6667, 0.8333, 0.3989], ["Ga", 0.5, 0.0, 0.3989], ["Ga", 0.6667, 0.3333, 0.3989], ["Ga", 0.8333, 0.6667, 0.3989], ["Ga", 0.8333, 0.1667, 0.3989], ["N", 0.1667, 0.6667, 0.3844], ["N", 0.3333, 1.0, 0.3844], ["N", 0.1667, 0.1667, 0.3844], ["N", 0.3333, 0.5, 0.3844], ["N", 0.5, 0.8333, 0.3844], ["N", 0.5, 0.3333, 0.3844], ["N", 0.6667, 0.6667, 0.3844], ["N", 0.8333, 1.0, 0.3844], ["N", 0.6667, 0.1667, 0.3844], ["N", 0.8333, 0.5, 0.3844], ["N", 0.0, 0.8333, 0.3844], ["N", 1.0, 0.3333, 0.3844], ["H", 0.3333, 1.0, 0.3614], ["H", 0.1667, 0.1667, 0.3614], ["H", 0.3333, 0.5, 0.3614], ["H", 0.5, 0.8333, 0.3614], ["H", 0.6667, 0.6667, 0.3614], ["H", 0.6667, 0.1667, 0.3614], ["H", 0.8333, 0.5, 0.3614], ["H", 0.0, 0.8333, 0.3614], ["H", 1.0, 0.3333, 0.3614], ["Ga", 0.9982, 0.5018, 0.0006], ["Ga", 0.1645, 0.8319, 0.0017], ["Ga", 0.9984, 0.0003, 0.0001], ["Ga", 0.1643, 0.3346, 0.9988], ["Ga", 0.3311, 0.6668, 0.0025], ["Ga", 0.3306, 0.1644, 0.9997], ["Ga", 0.4981, 0.4982, 0.0004], ["Ga", 0.6632, 0.8297, 0.0005], ["Ga", 0.5004, 0.9979, 0.9989], ["Ga", 0.6595, 0.3283, 0.0008], ["Ga", 0.8316, 0.6679, 0.0012], ["Ga", 0.8321, 0.1663, 0.9987], ["N", 0.1639, 0.6659, 0.0159], ["N", 0.3356, 0.0004, 0.0141], ["N", 0.1652, 0.1681, 0.0139], ["N", 0.3305, 0.4984, 0.0145], ["N", 0.4992, 0.8331, 0.015], ["N", 0.4949, 0.33, 0.0152], ["N", 0.6643, 0.6651, 0.0152], ["N", 0.8306, 0.9992, 0.0136], ["N", 0.6662, 0.1643, 0.0141], ["N", 0.8285, 0.4975, 0.0139], ["N", 0.9974, 0.8347, 0.0154], ["N", 0.9965, 0.3331, 0.0141], ["Ga", 0.1662, 0.6665, 0.0593], ["Ga", 0.3345, 0.0006, 0.0583], ["Ga", 0.1669, 0.1672, 0.0582], ["Ga", 0.3328, 0.4991, 0.0586], ["Ga", 0.5003, 0.8339, 0.0588], ["Ga", 0.4991, 0.3328, 0.0588], ["Ga", 0.6663, 0.6664, 0.0588], ["Ga", 0.8332, 0.0002, 0.0582], ["Ga", 0.6668, 0.166, 0.0583], ["Ga", 0.8326, 0.4995, 0.0584], ["Ga", 0.9996, 0.8338, 0.059], ["Ga", 0.9995, 0.3331, 0.0582], ["N", 0.0, 0.5, 0.0731], ["N", 0.1667, 0.8333, 0.0731], ["N", 0.0, 0.0, 0.0731], ["N", 0.1667, 0.3333, 0.0731], ["N", 0.3333, 0.6667, 0.0731], ["N", 0.3333, 0.1667, 0.0731], ["N", 0.5, 0.5, 0.0731], ["N", 0.6667, 0.8333, 0.0731], ["N", 0.5, 0.0, 0.0731], ["N", 0.6667, 0.3333, 0.0731], ["N", 0.8333, 0.6667, 0.0731], ["N", 0.8333, 0.1667, 0.0731], ["Ga", 0.0, 0.5, 0.1173], ["Ga", 0.1667, 0.8333, 0.1173], ["Ga", 0.0, 0.0, 0.1173], ["Ga", 0.1667, 0.3333, 0.1173], ["Ga", 0.3333, 0.6667, 0.1173], ["Ga", 0.3333, 0.1667, 0.1173], ["Ga", 0.5, 0.5, 0.1173], ["Ga", 0.6667, 0.8333, 0.1173], ["Ga", 0.5, 0.0, 0.1173], ["Ga", 0.6667, 0.3333, 0.1173], ["Ga", 0.8333, 0.6667, 0.1173], ["Ga", 0.8333, 0.1667, 0.1173], ["N", 0.1667, 0.6667, 0.1317], ["N", 0.3333, 1.0, 0.1317], ["N", 0.1667, 0.1667, 0.1317], ["N", 0.3333, 0.5, 0.1317], ["N", 0.5, 0.8333, 0.1317], ["N", 0.5, 0.3333, 0.1317], ["N", 0.6667, 0.6667, 0.1317], ["N", 0.8333, 1.0, 0.1317], ["N", 0.6667, 0.1667, 0.1317], ["N", 0.8333, 0.5, 0.1317], ["N", 0.0, 0.8333, 0.1317], ["N", 1.0, 0.3333, 0.1317], ["Ga", 0.1667, 0.6667, 0.1759], ["Ga", 0.3333, 1.0, 0.1759], ["Ga", 0.1667, 0.1667, 0.1759], ["Ga", 0.3333, 0.5, 0.1759], ["Ga", 0.5, 0.8333, 0.1759], ["Ga", 0.5, 0.3333, 0.1759], ["Ga", 0.6667, 0.6667, 0.1759], ["Ga", 0.8333, 1.0, 0.1759], ["Ga", 0.6667, 0.1667, 0.1759], ["Ga", 0.8333, 0.5, 0.1759], ["Ga", 0.0, 0.8333, 0.1759], ["Ga", 1.0, 0.3333, 0.1759], ["N", 0.0, 0.5, 0.1903], ["N", 0.1667, 0.8333, 0.1903], ["N", 0.0, 0.0, 0.1903], ["N", 0.1667, 0.3333, 0.1903], ["N", 0.3333, 0.6667, 0.1903], ["N", 0.3333, 0.1667, 0.1903], ["N", 0.5, 0.5, 0.1903], ["N", 0.6667, 0.8333, 0.1903], ["N", 0.5, 0.0, 0.1903], ["N", 0.6667, 0.3333, 0.1903], ["N", 0.8333, 0.6667, 0.1903], ["N", 0.8333, 0.1667, 0.1903], ["Ga", 0.0, 0.5, 0.2345], ["Ga", 0.1667, 0.8333, 0.2345], ["Ga", 0.0, 0.0, 0.2345], ["Ga", 0.1667, 0.3333, 0.2345], ["Ga", 0.3333, 0.6667, 0.2345], ["Ga", 0.3333, 0.1667, 0.2345], ["Ga", 0.5, 0.5, 0.2345], ["Ga", 0.6667, 0.8333, 0.2345], ["Ga", 0.5, 0.0, 0.2345], ["Ga", 0.6667, 0.3333, 0.2345], ["Ga", 0.8333, 0.6667, 0.2345], ["Ga", 0.8333, 0.1667, 0.2345], ["N", 0.1667, 0.6667, 0.249], ["N", 0.3333, 1.0, 0.249], ["N", 0.1667, 0.1667, 0.249], ["N", 0.3333, 0.5, 0.249], ["N", 0.5, 0.8333, 0.249], ["N", 0.5, 0.3333, 0.249], ["N", 0.6667, 0.6667, 0.249], ["N", 0.8333, 1.0, 0.249], ["N", 0.6667, 0.1667, 0.249], ["N", 0.8333, 0.5, 0.249], ["N", 0.0, 0.8333, 0.249], ["N", 1.0, 0.3333, 0.249], ["H", 0.3333, 1.0, 0.272], ["H", 0.1667, 0.1667, 0.272], ["H", 0.3333, 0.5, 0.272], ["H", 0.5, 0.8333, 0.272], ["H", 0.6667, 0.6667, 0.272], ["H", 0.6667, 0.1667, 0.272], ["H", 0.8333, 0.5, 0.272], ["H", 0.0, 0.8333, 0.272], ["H", 1.0, 0.3333, 0.272], ["O", 0.0152, 0.5364, 0.9591], ["Hf", 0.5834, 0.9268, 0.7582], ["Sn", 0.17, 0.4222, 0.8175], ["O", 0.1316, 0.134, 0.9063], ["Sn", 0.2346, 0.221, 0.8683], ["O", 0.675, 0.8257, 0.6748], ["Hf", 0.1574, 0.982, 0.9341], ["O", 0.6392, 0.4156, 0.8236], ["O", 0.402, 0.7609, 0.7327], ["O", 0.2515, 0.4119, 0.7787], ["O", 0.4042, 0.2297, 0.7887], ["O", 0.9866, 0.9916, 0.6729], ["O", 0.5023, 0.4894, 0.9597], ["Hf", 0.4984, 0.6788, 0.702], ["Sn", 0.8589, 0.5485, 0.8202], ["O", 0.7073, 0.5586, 0.9102], ["O", 0.0432, 0.3975, 0.7375], ["O", 0.0062, 0.017, 0.9579], ["Hf", 0.7557, 0.7585, 0.927], ["O", 0.3139, 0.6206, 0.8342], ["O", 0.3129, 0.8346, 0.8593], ["Sn", 0.6482, 0.1512, 0.7007], ["O", 0.4101, 0.2257, 0.8534], ["Hf", 0.5984, 0.4161, 0.8687], ["O", 0.5513, 0.9694, 0.8999], ["O", 0.1653, 0.3439, 0.6731], ["O", 0.5703, 0.4165, 0.7352], ["O", 0.913, 0.6255, 0.7482], ["O", 0.5801, 0.8069, 0.847], ["Sn", 0.4833, 0.8058, 0.9328], ["O", 0.4045, 0.0245, 0.819], ["O", 0.9692, 0.2362, 0.7898], ["Hf", 0.4275, 0.0496, 0.8671], ["O", 0.7985, 0.1634, 0.893], ["O", 0.331, 0.6413, 0.9058], ["O", 0.6525, 0.8155, 0.731], ["O", 0.2707, 0.4091, 0.857], ["O", 0.8515, 0.6379, 0.6786], ["O", 0.2979, 0.2359, 0.7281], ["Hf", 0.9114, 0.367, 0.8785], ["O", 0.9837, 0.7912, 0.9083], ["O", 0.3619, 0.7042, 0.6761], ["Hf", 0.8947, 0.5774, 0.9271], ["O", 0.6601, 0.1276, 0.7798], ["O", 0.8154, 0.4794, 0.8651], ["O", 0.4506, 0.8246, 0.7902], ["O", 0.3247, 0.6713, 0.9609], ["O", 0.8287, 0.1643, 0.9559], ["O", 0.6247, 0.1767, 0.8495], ["Hf", 0.231, 0.5667, 0.7486], ["O", 0.5914, 0.7432, 0.9031], ["Sn", 0.8512, 0.2766, 0.7621], ["Sn", 0.1218, 0.7941, 0.8748], ["Sn", 0.4634, 0.334, 0.698], ["O", 0.8345, 0.7087, 0.808], ["Sn", 0.9832, 0.1606, 0.9297], ["O", 0.1441, 0.1822, 0.8258], ["O", 0.1392, 0.344, 0.9575], ["O", 0.5257, 0.9887, 0.957], ["O", 0.9448, 0.8922, 0.7272], ["O", 0.8375, 0.6795, 0.9595], ["O", 0.1568, 0.8483, 0.9616], ["O", 0.8179, 0.153, 0.6751], ["Hf", 0.315, 0.8579, 0.7054], ["O", 0.4215, 0.3846, 0.8975], ["O", 0.3742, 0.5174, 0.7295], ["O", 0.4944, 0.0229, 0.7302], ["Sn", 0.9311, 0.5606, 0.7076], ["Hf", 0.5832, 0.2207, 0.8076], ["O", 0.0051, 0.3818, 0.8413], ["Sn", 0.4149, 0.3949, 0.7625], ["Hf", 0.6573, 0.7175, 0.8123], ["Hf", 0.8275, 0.9565, 0.7063], ["O", 0.4973, 0.5086, 0.6757], ["O", 0.0551, 0.3474, 0.9057], ["Hf", 0.006, 0.2992, 0.6972], ["O", 0.6451, 0.8032, 0.9588], ["O", 0.2748, 0.9614, 0.9031], ["Hf", 0.0294, 0.8241, 0.7582], ["O", 0.0473, 0.9903, 0.7851], ["O", 0.532, 0.5735, 0.7867], ["O", 0.9825, 0.4613, 0.6755], ["O", 0.0183, 0.1431, 0.7174], ["O", 0.5861, 0.581, 0.8533], ["O", 0.7979, 0.3362, 0.722], ["O", 0.537, 0.221, 0.9042], ["Sn", 0.9314, 0.0561, 0.8063], ["O", 0.0559, 0.6762, 0.8369], ["O", 0.1892, 0.8653, 0.6743], ["Sn", 0.4822, 0.3317, 0.9358], ["Hf", 0.161, 0.5196, 0.9324], ["O", 0.1821, 0.988, 0.8525], ["Hf", 0.1448, 0.0609, 0.7056], ["Sn", 0.7134, 0.9602, 0.8753], ["O", 0.1798, 0.8611, 0.7903], ["Hf", 0.2357, 0.0574, 0.8084], ["O", 0.0592, 0.5939, 0.9007], ["O", 0.6105, 0.2925, 0.6765], ["O", 0.7657, 0.0873, 0.7308], ["O", 0.4976, 0.9934, 0.6749], ["O", 0.3193, 0.1597, 0.9567], ["O", 0.3131, 0.168, 0.6741], ["Hf", 0.2832, 0.7748, 0.8139], ["O", 0.1464, 0.6626, 0.7204], ["O", 0.1982, 0.935, 0.7304], ["O", 0.8731, 0.0079, 0.8484], ["O", 0.8098, 0.3844, 0.7936], ["Hf", 0.4293, 0.6134, 0.8685], ["O", 0.8362, 0.96, 0.9111], ["O", 0.8127, 0.3739, 0.9194], ["Hf", 0.6653, 0.1663, 0.9284], ["O", 0.6182, 0.2874, 0.9602], ["O", 0.7403, 0.9083, 0.7894], ["O", 0.1624, 0.5876, 0.7888]]}, "structure_after_r2scan": {"lattice_angstrom": [[9.567, 5.524, 0.0], [-9.567, 5.524, 0.0], [0.0, 0.0, 44.297]], "sites_fractional": [["Ga", 0.0004, 0.4988, 0.6332], ["Ga", 0.1695, 0.8361, 0.6334], ["Ga", 0.0008, 0.9987, 0.6329], ["Ga", 0.1709, 0.3363, 0.632], ["Ga", 0.3372, 0.6713, 0.6347], ["Ga", 0.331, 0.1646, 0.6329], ["Ga", 0.5029, 0.5056, 0.6332], ["Ga", 0.6714, 0.8348, 0.6334], ["Ga", 0.5001, 0.9988, 0.6335], ["Ga", 0.6625, 0.3318, 0.6339], ["Ga", 0.8399, 0.6645, 0.6373], ["Ga", 0.8331, 0.1658, 0.6319], ["N", 0.1682, 0.6665, 0.6198], ["N", 0.3368, 0.0027, 0.6183], ["N", 0.1668, 0.1668, 0.6184], ["N", 0.3372, 0.5055, 0.6189], ["N", 0.5045, 0.8353, 0.6188], ["N", 0.4983, 0.3352, 0.6196], ["N", 0.6741, 0.6679, 0.6201], ["N", 0.8352, 0.0011, 0.6186], ["N", 0.6667, 0.1678, 0.6193], ["N", 0.8315, 0.4963, 0.6198], ["N", 0.0003, 0.8311, 0.6194], ["N", 0.0003, 0.3325, 0.6185], ["Ga", 0.1673, 0.6668, 0.5754], ["Ga", 0.3339, 0.0004, 0.5747], ["Ga", 0.1666, 0.1665, 0.5747], ["Ga", 0.3342, 0.5015, 0.5749], ["Ga", 0.5006, 0.8335, 0.575], ["Ga", 0.4997, 0.3337, 0.5751], ["Ga", 0.6687, 0.667, 0.5757], ["Ga", 0.8335, 0.9999, 0.5747], ["Ga", 0.6663, 0.1668, 0.575], ["Ga", 0.8329, 0.5, 0.5755], ["Ga", 0.9994, 0.8322, 0.5754], ["Ga", 1.0, 0.3334, 0.5746], ["N", 0.0, 0.5, 0.5603], ["N", 0.1667, 0.8333, 0.5603], ["N", 0.0, 0.0, 0.5603], ["N", 0.1667, 0.3333, 0.5603], ["N", 0.3333, 0.6667, 0.5603], ["N", 0.3333, 0.1667, 0.5603], ["N", 0.5, 0.5, 0.5603], ["N", 0.6667, 0.8333, 0.5603], ["N", 0.5, 0.0, 0.5603], ["N", 0.6667, 0.3333, 0.5603], ["N", 0.8333, 0.6667, 0.5603], ["N", 0.8333, 0.1667, 0.5603], ["Ga", 0.0, 0.5, 0.5161], ["Ga", 0.1667, 0.8333, 0.5161], ["Ga", 0.0, 0.0, 0.5161], ["Ga", 0.1667, 0.3333, 0.5161], ["Ga", 0.3333, 0.6667, 0.5161], ["Ga", 0.3333, 0.1667, 0.5161], ["Ga", 0.5, 0.5, 0.5161], ["Ga", 0.6667, 0.8333, 0.5161], ["Ga", 0.5, 0.0, 0.5161], ["Ga", 0.6667, 0.3333, 0.5161], ["Ga", 0.8333, 0.6667, 0.5161], ["Ga", 0.8333, 0.1667, 0.5161], ["N", 0.1667, 0.6667, 0.5017], ["N", 0.3333, 1.0, 0.5017], ["N", 0.1667, 0.1667, 0.5017], ["N", 0.3333, 0.5, 0.5017], ["N", 0.5, 0.8333, 0.5017], ["N", 0.5, 0.3333, 0.5017], ["N", 0.6667, 0.6667, 0.5017], ["N", 0.8333, 1.0, 0.5017], ["N", 0.6667, 0.1667, 0.5017], ["N", 0.8333, 0.5, 0.5017], ["N", 0.0, 0.8333, 0.5017], ["N", 1.0, 0.3333, 0.5017], ["Ga", 0.1667, 0.6667, 0.4575], ["Ga", 0.3333, 1.0, 0.4575], ["Ga", 0.1667, 0.1667, 0.4575], ["Ga", 0.3333, 0.5, 0.4575], ["Ga", 0.5, 0.8333, 0.4575], ["Ga", 0.5, 0.3333, 0.4575], ["Ga", 0.6667, 0.6667, 0.4575], ["Ga", 0.8333, 1.0, 0.4575], ["Ga", 0.6667, 0.1667, 0.4575], ["Ga", 0.8333, 0.5, 0.4575], ["Ga", 0.0, 0.8333, 0.4575], ["Ga", 1.0, 0.3333, 0.4575], ["N", 0.0, 0.5, 0.4431], ["N", 0.1667, 0.8333, 0.4431], ["N", 0.0, 0.0, 0.4431], ["N", 0.1667, 0.3333, 0.4431], ["N", 0.3333, 0.6667, 0.4431], ["N", 0.3333, 0.1667, 0.4431], ["N", 0.5, 0.5, 0.4431], ["N", 0.6667, 0.8333, 0.4431], ["N", 0.5, 0.0, 0.4431], ["N", 0.6667, 0.3333, 0.4431], ["N", 0.8333, 0.6667, 0.4431], ["N", 0.8333, 0.1667, 0.4431], ["Ga", 0.0, 0.5, 0.3989], ["Ga", 0.1667, 0.8333, 0.3989], ["Ga", 0.0, 0.0, 0.3989], ["Ga", 0.1667, 0.3333, 0.3989], ["Ga", 0.3333, 0.6667, 0.3989], ["Ga", 0.3333, 0.1667, 0.3989], ["Ga", 0.5, 0.5, 0.3989], ["Ga", 0.6667, 0.8333, 0.3989], ["Ga", 0.5, 0.0, 0.3989], ["Ga", 0.6667, 0.3333, 0.3989], ["Ga", 0.8333, 0.6667, 0.3989], ["Ga", 0.8333, 0.1667, 0.3989], ["N", 0.1667, 0.6667, 0.3844], ["N", 0.3333, 1.0, 0.3844], ["N", 0.1667, 0.1667, 0.3844], ["N", 0.3333, 0.5, 0.3844], ["N", 0.5, 0.8333, 0.3844], ["N", 0.5, 0.3333, 0.3844], ["N", 0.6667, 0.6667, 0.3844], ["N", 0.8333, 1.0, 0.3844], ["N", 0.6667, 0.1667, 0.3844], ["N", 0.8333, 0.5, 0.3844], ["N", 0.0, 0.8333, 0.3844], ["N", 1.0, 0.3333, 0.3844], ["H", 0.3333, 1.0, 0.3614], ["H", 0.1667, 0.1667, 0.3614], ["H", 0.3333, 0.5, 0.3614], ["H", 0.5, 0.8333, 0.3614], ["H", 0.6667, 0.6667, 0.3614], ["H", 0.6667, 0.1667, 0.3614], ["H", 0.8333, 0.5, 0.3614], ["H", 0.0, 0.8333, 0.3614], ["H", 1.0, 0.3333, 0.3614], ["Ga", 0.9988, 0.5015, 0.9993], ["Ga", 0.1645, 0.8332, 0.0017], ["Ga", 0.9978, 0.0007, 0.9995], ["Ga", 0.164, 0.3348, 0.9976], ["Ga", 0.3309, 0.6669, 0.0015], ["Ga", 0.3311, 0.165, 0.9999], ["Ga", 0.499, 0.4995, 0.0001], ["Ga", 0.6649, 0.8307, 0.9999], ["Ga", 0.5005, 0.9974, 0.9994], ["Ga", 0.6617, 0.3305, 0.0011], ["Ga", 0.8331, 0.6676, 0.0], ["Ga", 0.8333, 0.1672, 0.9995], ["N", 0.1639, 0.6662, 0.0152], ["N", 0.3361, 0.0012, 0.0143], ["N", 0.165, 0.1685, 0.0134], ["N", 0.3305, 0.4985, 0.0139], ["N", 0.4998, 0.8321, 0.0146], ["N", 0.496, 0.3311, 0.015], ["N", 0.6661, 0.6659, 0.0146], ["N", 0.8311, 0.9994, 0.0138], ["N", 0.6662, 0.165, 0.0142], ["N", 0.8309, 0.4989, 0.0137], ["N", 0.9969, 0.8351, 0.0151], ["N", 0.9987, 0.3347, 0.0139], ["Ga", 0.1661, 0.6664, 0.0589], ["Ga", 0.3344, 0.0007, 0.0584], ["Ga", 0.1665, 0.1674, 0.0579], ["Ga", 0.3325, 0.499, 0.0582], ["Ga", 0.5003, 0.8335, 0.0586], ["Ga", 0.4992, 0.333, 0.0587], ["Ga", 0.6667, 0.6666, 0.0585], ["Ga", 0.8331, 0.9999, 0.0582], ["Ga", 0.6668, 0.1662, 0.0584], ["Ga", 0.8334, 0.5001, 0.0583], ["Ga", 0.9992, 0.8338, 0.0587], ["Ga", 0.0002, 0.3337, 0.058], ["N", 0.0, 0.5, 0.0731], ["N", 0.1667, 0.8333, 0.0731], ["N", 0.0, 0.0, 0.0731], ["N", 0.1667, 0.3333, 0.0731], ["N", 0.3333, 0.6667, 0.0731], ["N", 0.3333, 0.1667, 0.0731], ["N", 0.5, 0.5, 0.0731], ["N", 0.6667, 0.8333, 0.0731], ["N", 0.5, 0.0, 0.0731], ["N", 0.6667, 0.3333, 0.0731], ["N", 0.8333, 0.6667, 0.0731], ["N", 0.8333, 0.1667, 0.0731], ["Ga", 0.0, 0.5, 0.1173], ["Ga", 0.1667, 0.8333, 0.1173], ["Ga", 0.0, 0.0, 0.1173], ["Ga", 0.1667, 0.3333, 0.1173], ["Ga", 0.3333, 0.6667, 0.1173], ["Ga", 0.3333, 0.1667, 0.1173], ["Ga", 0.5, 0.5, 0.1173], ["Ga", 0.6667, 0.8333, 0.1173], ["Ga", 0.5, 0.0, 0.1173], ["Ga", 0.6667, 0.3333, 0.1173], ["Ga", 0.8333, 0.6667, 0.1173], ["Ga", 0.8333, 0.1667, 0.1173], ["N", 0.1667, 0.6667, 0.1317], ["N", 0.3333, 1.0, 0.1317], ["N", 0.1667, 0.1667, 0.1317], ["N", 0.3333, 0.5, 0.1317], ["N", 0.5, 0.8333, 0.1317], ["N", 0.5, 0.3333, 0.1317], ["N", 0.6667, 0.6667, 0.1317], ["N", 0.8333, 1.0, 0.1317], ["N", 0.6667, 0.1667, 0.1317], ["N", 0.8333, 0.5, 0.1317], ["N", 0.0, 0.8333, 0.1317], ["N", 1.0, 0.3333, 0.1317], ["Ga", 0.1667, 0.6667, 0.1759], ["Ga", 0.3333, 1.0, 0.1759], ["Ga", 0.1667, 0.1667, 0.1759], ["Ga", 0.3333, 0.5, 0.1759], ["Ga", 0.5, 0.8333, 0.1759], ["Ga", 0.5, 0.3333, 0.1759], ["Ga", 0.6667, 0.6667, 0.1759], ["Ga", 0.8333, 1.0, 0.1759], ["Ga", 0.6667, 0.1667, 0.1759], ["Ga", 0.8333, 0.5, 0.1759], ["Ga", 0.0, 0.8333, 0.1759], ["Ga", 1.0, 0.3333, 0.1759], ["N", 0.0, 0.5, 0.1903], ["N", 0.1667, 0.8333, 0.1903], ["N", 0.0, 0.0, 0.1903], ["N", 0.1667, 0.3333, 0.1903], ["N", 0.3333, 0.6667, 0.1903], ["N", 0.3333, 0.1667, 0.1903], ["N", 0.5, 0.5, 0.1903], ["N", 0.6667, 0.8333, 0.1903], ["N", 0.5, 0.0, 0.1903], ["N", 0.6667, 0.3333, 0.1903], ["N", 0.8333, 0.6667, 0.1903], ["N", 0.8333, 0.1667, 0.1903], ["Ga", 0.0, 0.5, 0.2345], ["Ga", 0.1667, 0.8333, 0.2345], ["Ga", 0.0, 0.0, 0.2345], ["Ga", 0.1667, 0.3333, 0.2345], ["Ga", 0.3333, 0.6667, 0.2345], ["Ga", 0.3333, 0.1667, 0.2345], ["Ga", 0.5, 0.5, 0.2345], ["Ga", 0.6667, 0.8333, 0.2345], ["Ga", 0.5, 0.0, 0.2345], ["Ga", 0.6667, 0.3333, 0.2345], ["Ga", 0.8333, 0.6667, 0.2345], ["Ga", 0.8333, 0.1667, 0.2345], ["N", 0.1667, 0.6667, 0.249], ["N", 0.3333, 1.0, 0.249], ["N", 0.1667, 0.1667, 0.249], ["N", 0.3333, 0.5, 0.249], ["N", 0.5, 0.8333, 0.249], ["N", 0.5, 0.3333, 0.249], ["N", 0.6667, 0.6667, 0.249], ["N", 0.8333, 1.0, 0.249], ["N", 0.6667, 0.1667, 0.249], ["N", 0.8333, 0.5, 0.249], ["N", 0.0, 0.8333, 0.249], ["N", 1.0, 0.3333, 0.249], ["H", 0.3333, 1.0, 0.272], ["H", 0.1667, 0.1667, 0.272], ["H", 0.3333, 0.5, 0.272], ["H", 0.5, 0.8333, 0.272], ["H", 0.6667, 0.6667, 0.272], ["H", 0.6667, 0.1667, 0.272], ["H", 0.8333, 0.5, 0.272], ["H", 0.0, 0.8333, 0.272], ["H", 1.0, 0.3333, 0.272], ["O", 0.0107, 0.5253, 0.9574], ["Hf", 0.592, 0.9426, 0.7574], ["Sn", 0.1804, 0.4543, 0.8176], ["O", 0.1425, 0.1465, 0.9067], ["Sn", 0.2566, 0.252, 0.8712], ["O", 0.6852, 0.8344, 0.6752], ["Hf", 0.1563, 0.9853, 0.934], ["O", 0.6707, 0.437, 0.8243], ["O", 0.4133, 0.7759, 0.7323], ["O", 0.2723, 0.4352, 0.7809], ["O", 0.4249, 0.2484, 0.7898], ["O", 0.9972, 0.9964, 0.6741], ["O", 0.5042, 0.4927, 0.9592], ["Hf", 0.5095, 0.6904, 0.702], ["Sn", 0.8976, 0.5562, 0.8215], ["O", 0.7153, 0.5669, 0.908], ["O", 0.0597, 0.409, 0.7381], ["O", 0.9998, 0.0152, 0.9568], ["Hf", 0.7702, 0.7633, 0.926], ["O", 0.3376, 0.6451, 0.833], ["O", 0.3389, 0.8493, 0.8611], ["Sn", 0.6594, 0.1638, 0.7004], ["O", 0.4223, 0.2413, 0.8534], ["Hf", 0.6202, 0.4266, 0.8691], ["O", 0.5548, 0.9756, 0.9002], ["O", 0.17, 0.3514, 0.6728], ["O", 0.5808, 0.4245, 0.7349], ["O", 0.9308, 0.6455, 0.7468], ["O", 0.6146, 0.8165, 0.846], ["Sn", 0.4877, 0.8068, 0.9328], ["O", 0.434, 0.0477, 0.8215], ["O", 0.9916, 0.2581, 0.7907], ["Hf", 0.4357, 0.0621, 0.8697], ["O", 0.802, 0.1492, 0.9008], ["O", 0.3418, 0.6412, 0.9049], ["O", 0.6623, 0.8307, 0.7318], ["O", 0.2788, 0.4288, 0.8558], ["O", 0.8579, 0.6456, 0.6781], ["O", 0.3076, 0.2495, 0.7292], ["Hf", 0.8753, 0.3219, 0.872], ["O", 0.9885, 0.7972, 0.9078], ["O", 0.3721, 0.7068, 0.6757], ["Hf", 0.9017, 0.5745, 0.9245], ["O", 0.6762, 0.1418, 0.7808], ["O", 0.8419, 0.4983, 0.8663], ["O", 0.4669, 0.8455, 0.7902], ["O", 0.3254, 0.6723, 0.9597], ["O", 0.8308, 0.1673, 0.9573], ["O", 0.66, 0.2185, 0.8536], ["Hf", 0.2454, 0.5816, 0.749], ["O", 0.6023, 0.7558, 0.9024], ["Sn", 0.8674, 0.287, 0.7619], ["Sn", 0.143, 0.802, 0.8771], ["Sn", 0.4715, 0.3423, 0.6982], ["O", 0.8721, 0.7162, 0.8049], ["Sn", 0.9833, 0.1669, 0.9283], ["O", 0.1466, 0.1769, 0.8319], ["O", 0.1389, 0.3426, 0.9558], ["O", 0.526, 0.9881, 0.9574], ["O", 0.9557, 0.9109, 0.7308], ["O", 0.8408, 0.6742, 0.9582], ["O", 0.1567, 0.8552, 0.9619], ["O", 0.8256, 0.1617, 0.6752], ["Hf", 0.3202, 0.8695, 0.7061], ["O", 0.431, 0.3954, 0.8977], ["O", 0.3877, 0.531, 0.7305], ["O", 0.5073, 0.0403, 0.7305], ["Sn", 0.9466, 0.5778, 0.707], ["Hf", 0.6031, 0.2419, 0.8078], ["O", 0.0101, 0.425, 0.839], ["Sn", 0.4292, 0.4093, 0.7628], ["Hf", 0.6892, 0.7174, 0.8122], ["Hf", 0.8385, 0.967, 0.7072], ["O", 0.5048, 0.5165, 0.6759], ["O", 0.0505, 0.3486, 0.9018], ["Hf", 0.0137, 0.3135, 0.6972], ["O", 0.6544, 0.8112, 0.9578], ["O", 0.2858, 0.9675, 0.9054], ["Hf", 0.0325, 0.8369, 0.7625], ["O", 0.0667, 0.0155, 0.7882], ["O", 0.5597, 0.5894, 0.7849], ["O", 0.9909, 0.4723, 0.6748], ["O", 0.026, 0.156, 0.7169], ["O", 0.5947, 0.582, 0.8522], ["O", 0.8153, 0.3475, 0.7212], ["O", 0.5354, 0.2225, 0.9057], ["Sn", 0.9483, 0.0814, 0.8102], ["O", 0.0853, 0.7028, 0.8375], ["O", 0.1969, 0.8607, 0.6735], ["Sn", 0.4834, 0.3333, 0.9363], ["Hf", 0.1634, 0.5194, 0.9294], ["O", 0.2117, 0.9935, 0.854], ["Hf", 0.1525, 0.0739, 0.708], ["Sn", 0.7201, 0.9648, 0.8764], ["O", 0.2036, 0.8888, 0.7908], ["Hf", 0.2542, 0.0771, 0.8113], ["O", 0.0883, 0.6267, 0.9039], ["O", 0.6181, 0.301, 0.6765], ["O", 0.7788, 0.1004, 0.7318], ["O", 0.5053, 0.003, 0.6753], ["O", 0.3212, 0.1633, 0.957], ["O", 0.3192, 0.1735, 0.6751], ["Hf", 0.3053, 0.8029, 0.8152], ["O", 0.1599, 0.6681, 0.7192], ["O", 0.2015, 0.9402, 0.7309], ["O", 0.8621, 0.113, 0.8482], ["O", 0.824, 0.3993, 0.7913], ["Hf", 0.4473, 0.6294, 0.8672], ["O", 0.8579, 0.9575, 0.9061], ["O", 0.813, 0.3701, 0.914], ["Hf", 0.6671, 0.1672, 0.9307], ["O", 0.6307, 0.301, 0.9598], ["O", 0.7738, 0.9152, 0.7938], ["O", 0.1762, 0.6106, 0.7889]]}, "definitions": "The barrier for holes is the channel's valence edge less the insulator's, and that for electrons is the insulator's conduction edge less the channel's. By our own rule, the glass's valence edge passes over one filled level for every 20 anions, which in oxides usually puts it 0.2 to 0.7 eV under the highest, and with nitrogen can put it further. Its conduction edge passes over up to as many empty levels that are spread over fewer than ten atoms.", "run_times": ["r²SCAN and HSE06 on the channel's crystal (4 atoms): 11 s on 16 vCPUs (Intel Xeon).", "melt, quench and vibrations of the glass with PET-MAD, 6 runs (105 atoms): 2,348 to 2,529 s each on 4 vCPUs (AMD EPYC).", "r²SCAN relaxation of the glass in the DFT code, 6 runs (105 atoms): 312 to 804 s each on 16 vCPUs (AMD EPYC, Intel Xeon).", "levels of the glass in the DFT code, once with HSE06 and twice with dielectric-dependent PBE0, 6 runs (105 atoms): 402 to 939 s each on 16 vCPUs (AMD EPYC, Intel Xeon).", "melt and quench of the insulator on the channel with PET-MAD, 10 runs (282 atoms): 832 to 1,632 s each on 16 vCPUs (AMD EPYC, Intel Xeon).", "r²SCAN relaxation of the stack in the DFT code, 10 runs (372 atoms): 363 to 1,098 s each on 16 vCPUs (AMD EPYC, Intel Xeon)."]}